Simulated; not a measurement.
{"material": "amorphous Be₀.₈Ti₀.₂O₁.₂ on monolayer MoS₂", "family": "amorphous insulators on monolayer channels", "design": {"channel": "MoS2", "host": "Be", "guest": "Ti", "share": 0.2, "nitrogen": 0}, "what": "one periodic stack of amorphous Be₀.₈Ti₀.₂O₁.₂ and monolayer MoS₂, with two interfaces", "formula": "Be56Mo12Ti14H8O88S24", "method": "A stack is periodic, with one perfect trigonal prismatic sheet of 12 formula units between the two faces of a film of the insulator. The film was melted and quenched alone by the learned potential PET-MAD, with every mass set to 25 u, and four hydrogens on each face, which extra anions balance (two H₂O in an oxide). Restraints kept it within 21 Å, the anions apart, and each hydrogen on an anion near its face. That potential, with D3's dispersion, laid the sheet on the film and set the stack's height. Then r²SCAN+rVV10 relaxed its atoms for up to about eight steps at Γ, and r²SCAN at one other k-point lined up the sheet and the film's middle by the potentials at their atoms. The insulator's edges are medians over 6 cells of the glass alone, which PET-MAD quenched and r²SCAN relaxed. They are from PBE0 with 1/ε∞ of exact exchange, in one snapshot of PET-MAD's zero-point and 300 K vibrations. The sheet is cut from the 2H crystal, as r²SCAN+rVV10 relaxes that. Its edges are the free sheet's in HSE06, each moved as spin–orbit coupling moves r²SCAN's. The code is our DFT code, but for the crystal, the spin–orbit shifts and the glass's ε∞, which are VASP's.", "check_against_measurements": {"summary": "This method failed its check, against 20 barriers for holes by photoemission on MoS₂ and WS₂ of one or more layers. A change of insulator was 1.31 eV off (root mean square), where 0.5 was allowed and predicting no change gives 1.28. The values were 1.0 eV off, and the worst, one each of TiO₂ and ZnO, 2.5 eV. Three changes of channel on silica were 0.95 eV off, against 0.57. Six conduction edges by internal photoemission were from 0.4 eV too low to 1.4 eV too high. These figures are from before hydrogen was tethered to the anions in the melt. The channel's gap, which the barrier for electrons subtracts, is unchecked, as are the density, the permittivity and the bonds.", "properties": {}}, "caveats": ["The barriers rest on the dipoles of the film's faces, which the potential and the assumed amount of hydrogen set, and the standard errors leave that out. The potential feels no long-range field, and nothing keeps a film unpolarised. So a stack's barriers are for the film's middle, between faces whose own can differ by 2 eV. An insulator that is grown on a sheet may meet it quite differently, and its screening of the sheet's gap isn't included.", "A stack has a gap if r²SCAN gives it over 0.3 eV at its one k-point. The others are averaged in, and the mean is unsound if they are the majority.", "By our own rule, a cell is partly crystallised if its cations' strongest Bragg peak is over half a perfect crystal's. Glassy ones have 0.15 to 0.4 of it, and some lie between.", "The hybrid's gaps of these glasses can miss those of real films by about 2 eV either way. Silica's is 9.9 eV against a measured 8.9 (Afanas'ev and Stesmans, 2000).", "The quick quench leaves defects in some films, such as molecules of water, or silicon with under four anions."], "this_stack": {"electron_barrier_ev": 2.282, "hole_barrier_ev": 1.758, "r2scan_gap_at_one_k_point_ev": 2.094}, "mean_of_all_stacks": {"electron_barrier_ev": 1.985, "hole_barrier_ev": 2.051, "percent_with_a_gap": 100.0}, "partly_crystallised": false, "strongest_bragg_peak_of_the_cations": 0.168, "closest_pair_across_without_hydrogen": {"atoms": "S–Be", "angstrom": 2.69}, "hydrogens_on_no_anion": 0, "oxygens_with_two_or_more_hydrogens": 0, "quench_ps": 15.3, "structure_from_learned_potential": {"lattice_angstrom": [[11.0, 0.0, 0.0], [-5.5, 9.526, 0.0], [0.0, 0.0, 24.148]], "sites_fractional": [["Mo", 0.1772, 0.6728, 0.0651], ["S", 0.8427, 0.3388, 0.0011], ["S", 0.8449, 0.3404, 0.1301], ["Mo", 0.3427, 0.0047, 0.0658], ["S", 0.0104, 0.6708, 0.0003], ["S", 0.0103, 0.675, 0.1288], ["Mo", 0.1772, 0.1736, 0.0641], ["S", 0.8445, 0.8403, 0.9984], ["S", 0.8473, 0.8433, 0.1258], ["Mo", 0.343, 0.5055, 0.0643], ["S", 0.0113, 0.1751, 0.9995], ["S", 0.0102, 0.1726, 0.1286], ["Mo", 0.509, 0.8391, 0.065], ["S", 0.1764, 0.5064, 0.0003], ["S", 0.1773, 0.5061, 0.1294], ["Mo", 0.5103, 0.34, 0.0656], ["S", 0.1799, 0.0078, 0.9998], ["S", 0.1751, 0.0065, 0.1287], ["Mo", 0.6787, 0.6733, 0.0634], ["S", 0.3455, 0.3404, 0.0004], ["S", 0.3424, 0.3395, 0.1291], ["Mo", 0.8448, 0.0076, 0.0633], ["S", 0.5097, 0.6729, 0.9999], ["S", 0.5118, 0.6731, 0.1276], ["Mo", 0.6774, 0.1729, 0.0661], ["S", 0.3429, 0.839, 0.0008], ["S", 0.3433, 0.8384, 0.1301], ["Mo", 0.8437, 0.5058, 0.0653], ["S", 0.5091, 0.1716, 0.0027], ["S", 0.5101, 0.1731, 0.1303], ["Mo", 0.0116, 0.8405, 0.0631], ["S", 0.6777, 0.504, 0.0007], ["S", 0.6778, 0.5082, 0.1292], ["Mo", 0.0103, 0.3397, 0.0649], ["S", 0.6743, 0.0055, 0.0013], ["S", 0.6784, 0.0051, 0.1294], ["Ti", 0.2738, 0.0727, 0.4865], ["O", 0.629, 0.7062, 0.6289], ["Be", 0.0648, 0.3313, 0.6547], ["O", 0.6404, 0.1395, 0.4168], ["Be", 0.5278, 0.1811, 0.3988], ["O", 0.7907, 0.2622, 0.7913], ["Be", 0.6441, 0.9837, 0.7405], ["O", 0.1439, 0.097, 0.4453], ["O", 0.974, 0.1723, 0.8347], ["Be", 0.4672, 0.8133, 0.674], ["O", 0.6789, 0.5381, 0.2983], ["Be", 0.517, 0.6068, 0.4154], ["O", 0.3227, 0.7199, 0.697], ["Be", 0.5043, 0.0963, 0.2978], ["Be", 0.6223, 0.8314, 0.6036], ["O", 0.1686, 0.0127, 0.3417], ["Be", 0.7121, 0.4302, 0.8734], ["O", 0.6146, 0.3496, 0.3856], ["O", 0.091, 0.2678, 0.6006], ["O", 0.2668, 0.1937, 0.5464], ["O", 0.2808, 0.2537, 0.7636], ["Be", 0.0093, 0.9196, 0.3227], ["Be", 0.0256, 0.6746, 0.3377], ["O", 0.0246, 0.7974, 0.8658], ["Be", 0.4844, 0.8146, 0.4592], ["O", 0.0415, 0.1669, 0.3689], ["Be", 0.6332, 0.9947, 0.4119], ["O", 0.4826, 0.8407, 0.6095], ["O", 0.9143, 0.8804, 0.3806], ["Be", 0.8177, 0.1559, 0.8274], ["O", 0.9902, 0.7719, 0.2966], ["O", 0.7609, 0.5654, 0.5779], ["O", 0.4076, 0.5314, 0.3646], ["O", 0.738, 0.699, 0.7303], ["Be", 0.3014, 0.6013, 0.4745], ["O", 0.0531, 0.5924, 0.4986], ["O", 0.0088, 0.9884, 0.5685], ["O", 0.4823, 0.4897, 0.5601], ["O", 0.4483, 0.9986, 0.885], ["Be", 0.595, 0.3334, 0.6576], ["O", 0.6035, 0.852, 0.7048], ["Be", 0.6217, 0.5702, 0.6013], ["Be", 0.4579, 0.4685, 0.6767], ["O", 0.2385, 0.9868, 0.8014], ["Ti", 0.8516, 0.5464, 0.5196], ["O", 0.4808, 0.2133, 0.804], ["Be", 0.0752, 0.8905, 0.8066], ["O", 0.8522, 0.5078, 0.844], ["Be", 0.952, 0.1314, 0.3137], ["Be", 0.7414, 0.8392, 0.3684], ["O", 0.7495, 0.943, 0.5702], ["O", 0.7239, 0.1003, 0.8811], ["Be", 0.8793, 0.7928, 0.757], ["Be", 0.9879, 0.3923, 0.3047], ["O", 0.2377, 0.6277, 0.4179], ["O", 0.9787, 0.7297, 0.7723], ["O", 0.7341, 0.5347, 0.4632], ["O", 0.6207, 0.9569, 0.4798], ["O", 0.5059, 0.0554, 0.5523], ["Ti", 0.8438, 0.7286, 0.4343], ["O", 0.5907, 0.0111, 0.296], ["Be", 0.9287, 0.868, 0.5281], ["O", 0.4692, 0.5573, 0.2505], ["O", 0.1459, 0.4473, 0.2935], ["Be", 0.8185, 0.3296, 0.5758], ["O", 0.3811, 0.7296, 0.3062], ["Be", 0.8366, 0.5129, 0.6256], ["O", 0.9074, 0.1259, 0.4946], ["O", 0.7697, 0.9903, 0.3921], ["O", 0.4722, 0.6636, 0.4673], ["O", 0.5876, 0.4598, 0.8667], ["O", 0.2346, 0.917, 0.4397], ["O", 0.3803, 0.5205, 0.8322], ["Be", 0.0653, 0.4304, 0.7345], ["Be", 0.7362, 0.2021, 0.6453], ["Ti", 0.6042, 0.2185, 0.7545], ["Be", 0.846, 0.4265, 0.7864], ["O", 0.1636, 0.4891, 0.666], ["Ti", 0.613, 0.148, 0.4934], ["O", 0.1999, 0.7043, 0.5969], ["O", 0.3327, 0.3371, 0.6483], ["O", 0.9686, 0.6729, 0.4015], ["O", 0.4185, 0.533, 0.7219], ["Ti", 0.7309, 0.4231, 0.3231], ["O", 0.5983, 0.4761, 0.6615], ["Be", 0.3264, 0.1363, 0.3219], ["O", 0.7526, 0.3235, 0.5164], ["Be", 0.726, 0.157, 0.2939], ["Be", 0.0843, 0.5939, 0.5609], ["O", 0.745, 0.746, 0.231], ["O", 0.8332, 0.876, 0.4808], ["Be", 0.1753, 0.1429, 0.3776], ["Be", 0.4423, 0.5205, 0.5001], ["Ti", 0.9425, 0.0507, 0.4268], ["Be", 0.3193, 0.4257, 0.7724], ["O", 0.4154, 0.0749, 0.356], ["O", 0.6264, 0.2759, 0.8933], ["Be", 0.5966, 0.126, 0.8888], ["Be", 0.9507, 0.6598, 0.8322], ["O", 0.4812, 0.2051, 0.6907], ["Be", 0.7435, 0.9458, 0.5054], ["O", 0.463, 0.1796, 0.4644], ["O", 0.8313, 0.2021, 0.5987], ["O", 0.94, 0.4894, 0.5852], ["O", 0.6952, 0.1329, 0.7005], ["O", 0.9811, 0.2747, 0.7087], ["O", 0.3864, 0.1171, 0.2634], ["Ti", 0.3599, 0.8707, 0.5627], ["O", 0.4884, 0.8534, 0.3922], ["O", 0.66, 0.8055, 0.3101], ["Be", 0.3902, 0.3918, 0.3865], ["Be", 0.8368, 0.1903, 0.737], ["Ti", 0.1399, 0.7189, 0.4389], ["O", 0.9461, 0.7468, 0.504], ["Be", 0.2933, 0.5939, 0.8156], ["Be", 0.969, 0.6217, 0.7275], ["Ti", 0.3024, 0.1894, 0.693], ["Be", 0.5416, 0.8596, 0.3196], ["O", 0.5241, 0.0028, 0.7731], ["O", 0.9666, 0.9378, 0.7848], ["O", 0.4695, 0.4437, 0.4442], ["O", 0.2332, 0.9537, 0.5495], ["Be", 0.165, 0.0302, 0.5878], ["O", 0.707, 0.4127, 0.7461], ["Be", 0.2958, 0.5676, 0.7138], ["O", 0.7179, 0.3312, 0.6296], ["Be", 0.4986, 0.2848, 0.8659], ["O", 0.6757, 0.6948, 0.4022], ["Ti", 0.3287, 0.5483, 0.3008], ["O", 0.3443, 0.7784, 0.4995], ["O", 0.3293, 0.2161, 0.8736], ["Ti", 0.2839, 0.3544, 0.5696], ["Be", 0.7314, 0.5571, 0.7074], ["O", 0.2696, 0.4635, 0.5117], ["O", 0.9338, 0.995, 0.2854], ["Be", 0.6321, 0.642, 0.2759], ["O", 0.7918, 0.0459, 0.7738], ["Be", 0.9257, 0.046, 0.7939], ["Be", 0.7907, 0.8741, 0.27], ["O", 0.1993, 0.7783, 0.3557], ["Ti", 0.927, 0.1117, 0.5686], ["Be", 0.2543, 0.9421, 0.3708], ["O", 0.9327, 0.4991, 0.3198], ["O", 0.3211, 0.2592, 0.355], ["O", 0.8797, 0.6028, 0.6771], ["Be", 0.6516, 0.7438, 0.6933], ["O", 0.1879, 0.0482, 0.6524], ["Be", 0.2181, 0.6431, 0.6505], ["O", 0.2052, 0.4824, 0.7688], ["O", 0.3069, 0.7362, 0.8265], ["O", 0.6593, 0.255, 0.2882], ["O", 0.8869, 0.2256, 0.2991], ["Be", 0.3116, 0.1565, 0.8096], ["Ti", 0.3717, 0.9211, 0.8204], ["Be", 0.5968, 0.4222, 0.4366], ["Be", 0.4977, 0.5147, 0.8544], ["O", 0.9857, 0.5051, 0.7516], ["Be", 0.3279, 0.749, 0.3677], ["H", 0.0494, 0.7957, 0.2645], ["H", 0.8135, 0.7208, 0.2203], ["H", 0.4141, 0.1772, 0.2317], ["H", 0.4699, 0.5792, 0.2116], ["H", 0.0618, 0.815, 0.9024], ["H", 0.2849, 0.1488, 0.9028], ["H", 0.0449, 0.2102, 0.8626], ["H", 0.7028, 0.0077, 0.8915]]}, "structure_after_r2scan": {"lattice_angstrom": [[11.0, 0.0, 0.0], [-5.5, 9.526, 0.0], [0.0, 0.0, 24.148]], "sites_fractional": [["Mo", 0.2416, 0.6354, 0.0647], ["S", 0.9069, 0.301, 0.0005], ["S", 0.9086, 0.3028, 0.1302], ["Mo", 0.4075, 0.9677, 0.0657], ["S", 0.0746, 0.6344, 0.9998], ["S", 0.0749, 0.6356, 0.1293], ["Mo", 0.241, 0.1349, 0.0651], ["S", 0.9078, 0.8024, 0.9999], ["S", 0.9099, 0.8016, 0.1287], ["Mo", 0.4071, 0.4678, 0.0641], ["S", 0.0742, 0.135, 0.0004], ["S", 0.0746, 0.1353, 0.1299], ["Mo", 0.574, 0.802, 0.0651], ["S", 0.2402, 0.468, 0.9998], ["S", 0.2414, 0.4686, 0.1294], ["Mo", 0.575, 0.3018, 0.0653], ["S", 0.2423, 0.969, 0.0001], ["S", 0.2399, 0.9676, 0.1298], ["Mo", 0.7416, 0.6351, 0.0645], ["S", 0.4086, 0.301, 0.0005], ["S", 0.4076, 0.3021, 0.1296], ["Mo", 0.908, 0.9684, 0.0653], ["S", 0.5743, 0.6358, 0.9997], ["S", 0.5737, 0.6339, 0.1279], ["Mo", 0.7417, 0.1351, 0.066], ["S", 0.4081, 0.8027, 0.0002], ["S", 0.4074, 0.8009, 0.1302], ["Mo", 0.9079, 0.4684, 0.065], ["S", 0.5746, 0.1335, 0.0021], ["S", 0.5743, 0.135, 0.1306], ["Mo", 0.075, 0.8018, 0.0642], ["S", 0.7413, 0.4681, 0.0003], ["S", 0.7418, 0.4693, 0.1298], ["Mo", 0.0742, 0.3018, 0.0651], ["S", 0.7413, 0.9688, 0.0009], ["S", 0.7412, 0.9678, 0.1303], ["Ti", 0.2578, 0.0888, 0.4894], ["O", 0.6192, 0.7155, 0.6302], ["Be", 0.0608, 0.3408, 0.6538], ["O", 0.627, 0.1527, 0.4166], ["Be", 0.5122, 0.1929, 0.3995], ["O", 0.7773, 0.2688, 0.792], ["Be", 0.6321, 0.9907, 0.7403], ["O", 0.122, 0.1018, 0.4449], ["O", 0.959, 0.18, 0.8361], ["Be", 0.4523, 0.816, 0.6751], ["O", 0.6712, 0.556, 0.2989], ["Be", 0.5001, 0.6194, 0.4158], ["O", 0.3062, 0.7172, 0.6951], ["Be", 0.4896, 0.1102, 0.298], ["Be", 0.6087, 0.8372, 0.6038], ["O", 0.1532, 0.0246, 0.3416], ["Be", 0.6947, 0.4332, 0.8767], ["O", 0.5995, 0.3629, 0.3865], ["O", 0.0729, 0.2586, 0.6028], ["O", 0.2626, 0.2299, 0.5361], ["O", 0.2661, 0.2575, 0.7622], ["Be", 0.9946, 0.9316, 0.3214], ["Be", 0.0096, 0.686, 0.3361], ["O", 0.0241, 0.8034, 0.8665], ["Be", 0.4713, 0.8289, 0.4595], ["O", 0.0267, 0.1786, 0.3687], ["Be", 0.62, 0.0076, 0.4117], ["O", 0.4699, 0.848, 0.6107], ["O", 0.8967, 0.8891, 0.3787], ["Be", 0.8005, 0.1598, 0.8279], ["O", 0.9807, 0.7863, 0.2935], ["O", 0.7521, 0.5785, 0.5777], ["O", 0.3897, 0.544, 0.3653], ["O", 0.7237, 0.7032, 0.7315], ["Be", 0.2865, 0.6179, 0.4755], ["O", 0.0363, 0.5999, 0.4975], ["O", 0.9931, 0.9877, 0.5685], ["O", 0.4685, 0.5061, 0.5615], ["O", 0.4263, 0.9992, 0.8845], ["Be", 0.5795, 0.3369, 0.655], ["O", 0.5876, 0.8557, 0.7068], ["Be", 0.6108, 0.5811, 0.6012], ["Be", 0.4437, 0.465, 0.675], ["O", 0.2253, 0.9927, 0.7982], ["Ti", 0.839, 0.5555, 0.5183], ["O", 0.4665, 0.2205, 0.8033], ["Be", 0.0627, 0.8952, 0.8068], ["O", 0.8356, 0.5131, 0.8473], ["Be", 0.9365, 0.1435, 0.3141], ["Be", 0.726, 0.8508, 0.3673], ["O", 0.7336, 0.9474, 0.5697], ["O", 0.7026, 0.0987, 0.8811], ["Be", 0.8632, 0.7969, 0.7594], ["Be", 0.973, 0.4037, 0.3047], ["O", 0.2231, 0.6447, 0.4192], ["O", 0.9625, 0.7342, 0.7738], ["O", 0.7174, 0.5473, 0.4641], ["O", 0.6078, 0.97, 0.4796], ["O", 0.4957, 0.0682, 0.5536], ["Ti", 0.8262, 0.7388, 0.4326], ["O", 0.5751, 0.0236, 0.295], ["Be", 0.9136, 0.8733, 0.5258], ["O", 0.4587, 0.5716, 0.2513], ["O", 0.1317, 0.4591, 0.293], ["Be", 0.8053, 0.3382, 0.5747], ["O", 0.365, 0.7417, 0.3068], ["Be", 0.8249, 0.5221, 0.625], ["O", 0.8933, 0.1327, 0.4949], ["O", 0.7545, 0.0013, 0.3913], ["O", 0.4574, 0.6771, 0.468], ["O", 0.5699, 0.463, 0.8695], ["O", 0.2169, 0.9289, 0.4403], ["O", 0.3678, 0.5264, 0.8289], ["Be", 0.0418, 0.4292, 0.7447], ["Be", 0.7215, 0.2078, 0.6435], ["Ti", 0.5912, 0.2256, 0.7543], ["Be", 0.8276, 0.4329, 0.7891], ["O", 0.1848, 0.4928, 0.6504], ["Ti", 0.5989, 0.1589, 0.4934], ["O", 0.1863, 0.7143, 0.5953], ["O", 0.3214, 0.3299, 0.6472], ["O", 0.9485, 0.6807, 0.3991], ["O", 0.4073, 0.533, 0.7195], ["Ti", 0.7175, 0.4368, 0.3244], ["O", 0.5875, 0.4812, 0.6606], ["Be", 0.3116, 0.1495, 0.3227], ["O", 0.7396, 0.3352, 0.5155], ["Be", 0.7108, 0.1699, 0.2942], ["Be", 0.0709, 0.6021, 0.5595], ["O", 0.741, 0.7624, 0.2299], ["O", 0.8164, 0.8833, 0.4801], ["Be", 0.1587, 0.1532, 0.378], ["Be", 0.4265, 0.5344, 0.5014], ["Ti", 0.9279, 0.0611, 0.4264], ["Be", 0.3084, 0.4288, 0.7696], ["O", 0.4006, 0.0871, 0.3563], ["O", 0.6065, 0.2762, 0.8942], ["Be", 0.5758, 0.1256, 0.8909], ["Be", 0.9406, 0.6639, 0.834], ["O", 0.4697, 0.2098, 0.6903], ["Be", 0.7284, 0.9549, 0.5049], ["O", 0.4468, 0.1872, 0.465], ["O", 0.8163, 0.2086, 0.5966], ["O", 0.9277, 0.4975, 0.5847], ["O", 0.684, 0.1414, 0.6997], ["O", 0.9703, 0.2946, 0.7074], ["O", 0.3719, 0.1326, 0.2635], ["Ti", 0.3496, 0.8831, 0.5642], ["O", 0.4743, 0.8666, 0.3922], ["O", 0.6449, 0.8172, 0.3086], ["Be", 0.3714, 0.4039, 0.3877], ["Be", 0.8243, 0.2, 0.7358], ["Ti", 0.1197, 0.7332, 0.4383], ["O", 0.9373, 0.7582, 0.5003], ["Be", 0.2834, 0.6012, 0.8107], ["Be", 0.9565, 0.6276, 0.729], ["Ti", 0.2865, 0.1854, 0.693], ["Be", 0.5259, 0.8723, 0.3194], ["O", 0.513, 0.0113, 0.7732], ["O", 0.9507, 0.9419, 0.7881], ["O", 0.4525, 0.4563, 0.4451], ["O", 0.2225, 0.9702, 0.5527], ["Be", 0.1282, 0.9995, 0.595], ["O", 0.6948, 0.4198, 0.7478], ["Be", 0.2835, 0.5638, 0.7073], ["O", 0.7041, 0.3374, 0.628], ["Be", 0.4817, 0.2881, 0.8658], ["O", 0.6579, 0.706, 0.4012], ["Ti", 0.3145, 0.5614, 0.3005], ["O", 0.3349, 0.7963, 0.5003], ["O", 0.3105, 0.2163, 0.8728], ["Ti", 0.2674, 0.3726, 0.571], ["Be", 0.7183, 0.5623, 0.7078], ["O", 0.2531, 0.4831, 0.5143], ["O", 0.9194, 0.0087, 0.2849], ["Be", 0.6225, 0.6587, 0.275], ["O", 0.7823, 0.0559, 0.7724], ["Be", 0.9126, 0.0528, 0.7953], ["Be", 0.7763, 0.8898, 0.2686], ["O", 0.1833, 0.7913, 0.3558], ["Ti", 0.9112, 0.1151, 0.5688], ["Be", 0.2387, 0.9547, 0.3716], ["O", 0.9185, 0.5106, 0.3189], ["O", 0.3053, 0.271, 0.3563], ["O", 0.8672, 0.6055, 0.6783], ["Be", 0.6369, 0.748, 0.6946], ["O", 0.1651, 0.0358, 0.6567], ["Be", 0.2171, 0.646, 0.6439], ["O", 0.1934, 0.4869, 0.764], ["O", 0.2922, 0.7409, 0.8228], ["O", 0.644, 0.2682, 0.2893], ["O", 0.8716, 0.2378, 0.2993], ["Be", 0.2971, 0.1613, 0.8081], ["Ti", 0.357, 0.926, 0.8185], ["Be", 0.5801, 0.4349, 0.4374], ["Be", 0.4817, 0.5173, 0.8529], ["O", 0.9735, 0.5145, 0.7574], ["Be", 0.312, 0.7615, 0.3687], ["H", 0.0543, 0.8195, 0.2661], ["H", 0.8168, 0.7421, 0.2294], ["H", 0.4025, 0.1992, 0.2338], ["H", 0.4528, 0.5522, 0.2122], ["H", 0.0725, 0.8226, 0.9011], ["H", 0.2702, 0.1421, 0.8998], ["H", 0.025, 0.2121, 0.866], ["H", 0.6811, 0.0054, 0.891]]}, "definitions": "The barrier for holes is the channel's valence edge less the insulator's, and that for electrons is the insulator's conduction edge less the channel's. By our own rule, the glass's valence edge passes over one filled level for every 20 anions, which in oxides usually puts it 0.2 to 0.7 eV under the highest, and with nitrogen can put it further. Its conduction edge passes over up to as many empty levels that are spread over fewer than ten atoms.", "run_times": ["r²SCAN and HSE06 on the channel in our DFT code, 2 runs (3 to 12 atoms): 8 to 30 s each on 16 vCPUs (AMD EPYC, Intel Xeon).", "melt, quench and vibrations of the glass with PET-MAD, 6 runs (132 atoms): 2,782 to 10,249 s each on 4 vCPUs (AMD EPYC).", "r²SCAN relaxation of the glass in our DFT code, 6 runs (132 atoms): 163 to 365 s each on 16 vCPUs (AMD EPYC, Intel Xeon).", "levels of the glass in our DFT code, once with HSE06 and twice with dielectric-dependent PBE0, 6 runs (132 atoms): 193 to 381 s each on 16 vCPUs (AMD EPYC).", "melt and quench of the film with PET-MAD, 16 runs (166 atoms): 1,348 to 3,224 s each on 4 vCPUs (AMD EPYC, Intel Xeon).", "relaxation of the sheet on the film with PET-MAD and D3, 16 runs (202 atoms): 436 to 1,002 s each on 4 vCPUs (AMD EPYC, Intel Xeon).", "r²SCAN+rVV10 relaxation of the stack in our DFT code, 16 runs (202 atoms): 57 to 118 s each on 16 vCPUs (AMD EPYC, Intel Xeon)."]}